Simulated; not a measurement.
{"formula": "C6H10NO5P", "space_group": "P-1", "property": "electric field gradients and quadrupole couplings", "method": {"name": "r²SCAN+rVV10", "program": "dft", "known_error": "In our tests on 74 crystals, 83 quadrupole couplings of various elements lay typically 10% from the measured ones, and within 25% four times in five, though small ones can be far off."}, "notes": ["The gradients are for atoms at rest. Vzz is the tensor's principal value of largest size. A coupling is the size of eQVzz/h, for the isotope's tabulated quadrupole moment Q (Stone, IAEA, INDC(NDS)-0833, 2021). A site's number counts its element's sites in the structure's order.", "Our tests had no ²H, and no ¹⁴N in a molecule. Where water or a CH₃, NH₃ or NH₄ group turns, a measured coupling is an average, and can be far smaller.", "The remaining notes are on the crystal's structure and ground state.", "In a crystal of molecules, the gap in r²SCAN+rVV10 was typically 35 to 45% narrower than by G₀W₀ in our tests."], "caution": "Some of these results are doubtful; see the notes after them.", "structure": {"cell": {"a": 7.686, "b": 7.723, "c": 8.227, "alpha": 63.67, "beta": 68.36, "gamma": 69.42}, "sites": [["C", "2i", 0.0161, 0.3288, 0.2779], ["C", "2i", 0.13, 0.0921, 0.7411], ["C", "2i", 0.1471, 0.1319, 0.54], ["C", "2i", 0.157, 0.2271, 0.1703], ["C", "2i", 0.29, 0.0226, 0.4372], ["C", "2i", 0.2965, 0.0723, 0.2514], ["H", "2i", 0.0995, 0.5507, 0.7704], ["H", "2i", 0.081, 0.9537, 0.8297], ["H", "2i", 0.0947, 0.636, 0.4709], ["H", "2i", 0.1242, 0.7532, 0.1566], ["H", "2i", 0.1581, 0.2657, 0.0265], ["H", "2i", 0.2741, 0.0647, 0.7558], ["H", "2i", 0.3938, 0.9, 0.5051], ["H", "2i", 0.378, 0.3928, 0.6128], ["H", "2i", 0.4092, 0.9891, 0.1703], ["H", "2i", 0.3905, 0.6499, 0.9179], ["P", "2i", 0.4647, 0.556, 0.242], ["O", "2i", 0.0128, 0.2509, 0.7986], ["O", "2i", 0.3223, 0.4831, 0.4291], ["O", "2i", 0.3712, 0.6989, 0.0835], ["O", "2i", 0.4086, 0.3342, 0.74], ["O", "2i", 0.3886, 0.6272, 0.8057], ["N", "2i", 0.0163, 0.28, 0.4563]], "relaxed_in": "r²SCAN+rVV10", "starting_structure": "a measured one from the Crystallography Open Database"}, "values": {"sites": {"C1": {"Vzz_1e21_V_per_m2": -3.65, "asymmetry": 0.75}, "C2": {"Vzz_1e21_V_per_m2": 3.16, "asymmetry": 0.55}, "C3": {"Vzz_1e21_V_per_m2": -3.36, "asymmetry": 0.9}, "C4": {"Vzz_1e21_V_per_m2": 3.1, "asymmetry": 0.18}, "C5": {"Vzz_1e21_V_per_m2": 2.78, "asymmetry": 0.26}, "C6": {"Vzz_1e21_V_per_m2": 4.58, "asymmetry": 0.11}, "H1": {"Vzz_1e21_V_per_m2": 2.78, "asymmetry": 0.1, "isotope": "2H", "quadrupole_coupling_size_MHz": 0.192, "highest_NQR_line_MHz": 0.149}, "H2": {"Vzz_1e21_V_per_m2": 2.59, "asymmetry": 0.07, "isotope": "2H", "quadrupole_coupling_size_MHz": 0.179, "highest_NQR_line_MHz": 0.137}, "H3": {"Vzz_1e21_V_per_m2": 2.39, "asymmetry": 0.15, "isotope": "2H", "quadrupole_coupling_size_MHz": 0.165, "highest_NQR_line_MHz": 0.13}, "H4": {"Vzz_1e21_V_per_m2": 3.13, "asymmetry": 0.14, "isotope": "2H", "quadrupole_coupling_size_MHz": 0.216, "highest_NQR_line_MHz": 0.17}, "H5": {"Vzz_1e21_V_per_m2": 2.78, "asymmetry": 0.07, "isotope": "2H", "quadrupole_coupling_size_MHz": 0.192, "highest_NQR_line_MHz": 0.147}, "H6": {"Vzz_1e21_V_per_m2": 2.66, "asymmetry": 0.08, "isotope": "2H", "quadrupole_coupling_size_MHz": 0.184, "highest_NQR_line_MHz": 0.142}, "H7": {"Vzz_1e21_V_per_m2": 2.78, "asymmetry": 0.06, "isotope": "2H", "quadrupole_coupling_size_MHz": 0.192, "highest_NQR_line_MHz": 0.147}, "H8": {"Vzz_1e21_V_per_m2": 2.12, "asymmetry": 0.12, "isotope": "2H", "quadrupole_coupling_size_MHz": 0.146, "highest_NQR_line_MHz": 0.114}, "H9": {"Vzz_1e21_V_per_m2": 2.79, "asymmetry": 0.03, "isotope": "2H", "quadrupole_coupling_size_MHz": 0.193, "highest_NQR_line_MHz": 0.146}, "H10": {"Vzz_1e21_V_per_m2": 2.21, "asymmetry": 0.16, "isotope": "2H", "quadrupole_coupling_size_MHz": 0.152, "highest_NQR_line_MHz": 0.12}, "P": {"Vzz_1e21_V_per_m2": -3.19, "asymmetry": 0.61}, "O1": {"Vzz_1e21_V_per_m2": 16.7, "asymmetry": 0.89, "isotope": "17O", "quadrupole_coupling_size_MHz": 10.3, "highest_NQR_line_MHz": 2.79}, "O2": {"Vzz_1e21_V_per_m2": 8.08, "asymmetry": 0.38, "isotope": "17O", "quadrupole_coupling_size_MHz": 5.0, "highest_NQR_line_MHz": 1.46}, "O3": {"Vzz_1e21_V_per_m2": 8.13, "asymmetry": 0.3, "isotope": "17O", "quadrupole_coupling_size_MHz": 5.03, "highest_NQR_line_MHz": 1.48}, "O4": {"Vzz_1e21_V_per_m2": 11.1, "asymmetry": 0.79, "isotope": "17O", "quadrupole_coupling_size_MHz": 6.87, "highest_NQR_line_MHz": 1.88}, "O5": {"Vzz_1e21_V_per_m2": 11.5, "asymmetry": 0.74, "isotope": "17O", "quadrupole_coupling_size_MHz": 7.13, "highest_NQR_line_MHz": 1.97}, "N": {"Vzz_1e21_V_per_m2": 2.29, "asymmetry": 0.1, "Vzz_axis": "at 87° to the line to its nearest atom, an H", "isotope": "14N", "quadrupole_coupling_size_MHz": 1.13, "highest_NQR_line_MHz": 0.878}}}, "ground_state": {"method": "r²SCAN+rVV10", "program": "dft", "energy_above_hull_meV_per_atom": 145, "magnetic_order": "none"}, "notes_on_the_results": {"notes": ["By Löwdin's projections, N's p orbital along the axis of Vzz holds 1.19 electrons, and the two across it 1.36 each on average. These counts move charge from anions to cations, so they compare only between sites with like neighbours, and to about 0.03 electron. In our tests an imbalance of under 0.2 electron followed the gradient poorly.", "Where the asymmetry is near 1, Vzz's sign and axis say little.", "The remaining notes are on the crystal's structure and ground state.", "Its volume ends 7% smaller than in the measured structure from which it began. The calculation leaves out thermal and zero-point expansion."]}, "run_times": {"this_property": ["r²SCAN+rVV10 single point with electric field gradients (46 atoms, 120 k-points): 22 s on 16 vCPUs (AMD EPYC).", "r²SCAN+rVV10 single point (46 atoms, 120 k-points): 28 s on 16 vCPUs (AMD EPYC).", "Together these used 13 vCPU-minutes."]}}